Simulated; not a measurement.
{"fragment": "H", "formula": "H", "covered_by": "CH2CHCH2*, 7 in the cell, or 4.4 a nm²", "face": "MnP-type RhSi(011)", "about": "Part of a network of reactions for the thermal atomic layer deposition of RhSi on itself. The slab was cut from the crystal at rev-vdW-DF2's lattice (a = 5.570, b = 3.107, c = 6.393 Å), and is 7.0 Å thick, with its lowest 50% of atoms held and Si outermost. In rev-vdW-DF2 it had the lowest surface energy of 38 endings of 9 low-index faces that aren't polar, each in its smallest cell, at chemical potentials midway between those of the film's equilibria with its two neighbouring solids. In rev-vdW-DF2's tests of this slab with Cl, CO and an adatom, a finer k-mesh than the energies' moved an energy of adsorption by up to 0.02 eV (1.2%), and more held layers by 0.05 eV (3.8%), where the percentages are of those energies' mean size. The film is taken to be this form of the crystal, though it may grow in another, or be amorphous.", "method": "Plane-wave PAW DFT in our DFT code. rev-vdW-DF2 made the structures and vibrations, from starts that learned potentials proposed, and r²SCAN+rVV10, optB88-vdW and RPBE are single points on those structures. optB88-vdW is close kin to rev-vdW-DF2, so their agreement shows little. RPBE has no dispersion, so it binds large fragments too weakly, to the slab and to each other. A star marks what is adsorbed. Energies are electronic, with no zero-point energy unless they say so. PET-MAD ran with D3 dispersion. The slab is Rh48Si48, with its lowest 48 atoms held, in a cell of 1.58 nm² by 25 Å, with a dipole correction. Its k-mesh is 2×2 shifted for structures and 2×2 shifted for energies, which are extrapolated from a Gaussian smearing of 0.2 eV. Each energy had a search for lower electronic states. rev-vdW-DF2's also tested for a magnet, and the other methods have spin only where it found one. In a bond or a structure the slab's atoms are marked (s) and the layer's (l), and z is from the slab's highest atom under the layer alone. Atoms count as bonded within 1.22 times the sum of their covalent radii plus 0.1 Å, and hollows of different stacking aren't told apart. Wavenumbers are with the slab held still, so by the reduced mass the stretch of a bond to one of its atoms is too low, by up to about half where that atom is much the lighter. The layer is held still too, so the stretch of a heavy atom's bond to one of its light atoms can be several times too low. The layer's copies are spectators, and whatever the equation names is added to them. Every structure has that same count, which stay whole on the slab but are arranged anew, and its energy is taken against the layer alone, as its own search arranged it, which needn't be the lowest way. What is added can squeeze the spectators into the rest of a small cell, which can cost more than on a wide face at this coverage. Only a metal atom that is added, bare or in a complex, may bond to spectators, and not if one of its ligands is their like. Any other bond to one counts as another species, and so as another step. Whether such a layer would form, or last at a process's temperature, isn't tested here.", "the_layer_alone_in_rev-vdW-DF2": {"copies_by_their_bonds": {"C to 1 Si": 4, "C to 1 Rh (×2); C to 1 Si": 2, "C to 1 Rh; C to 1 Si (×2)": 1}}, "known_errors": ["Against 9 binding energies of H, O and small molecules on Ru, Rh and Ir, derived from measurements, the mean absolute error was 0.33 eV (29% of the mean size) in rev-vdW-DF2, 0.49 (43%) in r²SCAN+rVV10, 0.33 (29%) in optB88-vdW and 0.29 (25%) in RPBE. In rev-vdW-DF2, all of them were too strong. RPBE's error is mostly that of NH₃ and two alkanes, which it binds too weakly or not at all. In rev-vdW-DF2, 7 differences between them of over 0.2 eV (0.61 on average) were 25% off, and 100% had the right sign. So rev-vdW-DF2 missed our pass mark (0.2 eV and 25%, with differences under 50% off and 85% right in sign). Trends between faces are barely tested. No measured case had a halogen, a precursor or a large ligand, or was on Mo or a compound.", "That check is of clean faces. Among spectators only two values were checked, water's binding among O on Ru and CO's barrier to burning among O on Rh (with 0.44 of a layer, against the measured 0.5), and the mean absolute error was 0.18 eV (20% of the mean size) in rev-vdW-DF2, 0.33 (37%) in r²SCAN+rVV10, 0.18 (21%) in optB88-vdW and 0.27 (30%) in RPBE. These are too few for a pass.", "A lower arrangement may exist. A fragment that is no step's reactant has seldom had such a start.", "Of 161 random states and tops on covered faces, a search twice as long from another seed found one lower by over 0.1 eV for 29 (18%), by 1.12 eV at most, and only a higher one for 25. It found one for 1 of the 2 that had none.", "In 14 random cases with no spin in the narrower cells, VASP's r²SCAN+rVV10 gave the saddles' heights over their two ends within 0.008 eV of this program's on average (1.0% of their mean size), and 0.04 eV at worst."], "search": "The learned potential PET-MAD relaxed 64 starts, and then 32 changes to the lowest. Some were set aside, as it bonded to a spectator (7 starts); a spectator rose out of contact with the slab (2 starts). Another learned potential relaxed the lowest again. DFT relaxed 5 of the proposed structures.", "reaction": "0.5 H2(g) → H*", "its_energy_eV": {"covered": {"rev-vdW-DF2": -0.41, "r²SCAN+rVV10": -0.52, "optB88-vdW": -0.35, "RPBE": -0.2, "range": "0.32 eV, 86% of their mean size (0.17 eV without RPBE)", "signs": "agree"}, "clean": {"rev-vdW-DF2": -0.29, "r²SCAN+rVV10": -0.37, "optB88-vdW": -0.31, "RPBE": -0.22}}, "rise_from_the_clean_face_eV": {"rev-vdW-DF2": -0.12, "r²SCAN+rVV10": -0.15, "optB88-vdW": -0.03, "RPBE": 0.02, "range": "0.17 eV, of values near zero (0.12 eV without RPBE)", "signs": "too near zero to tell"}, "in_rev-vdW-DF2": {"bonded": "H to 1 Rh", "bonded_on_the_clean_face": "H to 1 Si", "bonds_to_the_slab_Å": {"H1–Rh(s)": [1.6]}, "bader_charge_e": -0.1, "work_function_eV": {"the_layer_alone": 4.34, "with_it": 4.33}, "wavenumbers_cm-1": "385 519 1917", "to_the_nearest_spectators_Å": ["H1–H(l) 2.39", "H1–H(l) 2.51", "H1–C(l) 3.60"], "structure_Å": "H1 0.00 0.00 0.40; Rh(s) -0.48 0.26 -1.10; H(l) -0.18 -1.86 1.89; H(l) -0.53 1.67 2.20; C(l) 1.87 0.40 3.45"}, "run_times": ["a search for a fragment's layers with the learned potential PET-MAD (208 atoms): 9,397 s on 16 vCPUs (AMD EPYC).", "anneals by molecular dynamics, and relaxations with a learned potential, and not DFT (152 atoms): 125 s on one shared H100.", "relaxations with a learned potential, and not DFT, 2 runs (152 to 153 atoms): 3 to 4 s each on one shared H100.", "rev-vdW-DF2 relaxation of a slab in our DFT code, 10 runs (152 to 153 atoms): 181 to 674 s each on 16 vCPUs (AMD EPYC, Intel Xeon).", "rev-vdW-DF2 single point on a slab in our DFT code, with a search for lower electronic states, 4 runs (152 to 153 atoms): 43 to 872 s each on 16 vCPUs (AMD EPYC, Intel Xeon).", "a search for a fragment's poses with the learned potential PET-MAD (97 atoms): 116 s on 16 vCPUs (AMD EPYC).", "a search for a fragment's poses among spectators with the learned potential PET-MAD (153 atoms): 591 s on 16 vCPUs (Intel Xeon).", "r²SCAN+rVV10 single point on a slab in our DFT code, with a search for lower electronic states, 2 runs (152 to 153 atoms): 192 to 252 s each on 16 vCPUs (AMD EPYC).", "optB88-vdW single point on a slab in our DFT code, with a search for lower electronic states, 2 runs (152 to 153 atoms): 47 to 68 s each on 16 vCPUs (AMD EPYC).", "RPBE single point on a slab in our DFT code, with a search for lower electronic states, 2 runs (152 to 153 atoms): 49 to 87 s each on 16 vCPUs (AMD EPYC, Intel Xeon).", "rev-vdW-DF2 force constants of an adsorbate by finite differences in our DFT code (153 atoms): 154 s on 16 vCPUs (AMD EPYC)."]}